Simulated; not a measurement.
{"case": "S in place of As at the interface of Al₀.₅Ga₀.₅As on GaAs(001)", "method": "The results below are calculated by density functional theory, and not measured. Each follows the name of its functional. The learned potential PET-MAD relaxed 72 starting structures. From its lowest and displacements of the best, r²SCAN in our DFT code (PAW, 500 eV, Gaussian smearing of 0.1 eV) relaxed 18 to 0.02 eV/Å on a shifted 3×3 k-mesh, and gave the listed sites' values on 7×7. The cell keeps the clean superlattice's size. HSE06, also in our DFT code, ran on the whole cell at r²SCAN's structures. Its value is its difference from r²SCAN on 2×2, added to r²SCAN's. Taking that on 2×2 with another shift instead moves the energies and shifts that are given by up to 0.01 eV. Band edges are the bulk crystal's in the same functional, placed in the cell by the potential at its atoms. For the lower density, only each region's lowest site, and any undistorted rival of a distorted one, were relaxed again by r²SCAN in a wider cell, with spin where they had it and values on 4×4. The meshes leave a change of under about 0.03 eV between the densities unresolved. A site has spin only where a moment is given. Nothing has spin–orbit coupling.", "check_against_measurements": "Eight partition energies, of B, P and As between Si or Ge and SiGe and of Be and Zn at junctions on GaAs and InP, were compared with values worked out from measured concentrations, after scaling to the measured alloy where that differed. r²SCAN had the preferred side right in all eight and missed them by 0.05 eV (root mean square), and HSE06 by 0.07 eV, against 0.12 eV for guessing no preference. Arsenic was tested only against Ge, and the values on Si are means over two ordered alloys, of which that with 25% Ge gave P no preference. No measurement tested the segregation energies to the interface itself, the shifts, the offsets, any interstitial, any other dopant or host, or any other sort of junction.", "numerical_checks": "In 13 cases at such junctions, r²SCAN single points in VASP came within 0.02 eV of our DFT code's for one segregation energy each and any shift, and a finer k-mesh moved those by up to 0.02 eV. A longer search found no lower site for that energy. In eight more, with Li, Na, Cu, Br, Tl, Pb, Sc and Cd, r²SCAN in VASP came within 0.03 eV.", "limits": "This is one ordered interface at 0 K, with one dopant atom in each cell. It has no steps, dislocations, vacancies, clusters or second phases, which can dominate a real sample, and nothing tests whether so much of the dopant would dissolve.", "interface": "Calculated figures here are r²SCAN's, unless another method is named. The cell is a coherent (001) superlattice of 28 Å of GaAs and 28 Å of Al₀.₅Ga₀.₅As, in the zinc-blende structure, at r²SCAN's lattice constant of GaAs (a = 5.667 Å). The Al₀.₅Ga₀.₅As is compressed by 0.1% in the plane. The Al₀.₅Ga₀.₅As is an ordered stand-in for the random alloy, in which every As has two Al and two Ga neighbours. Its cations have the CuAu order, along an axis in the interface's plane. The two crystals share a plane of As at each interface, which is counted with the crystal below it. The atoms and the period were relaxed in r²SCAN from the ideal lattice's sites. No intermixed or stepped interface was tried, and there are no dislocations.", "definitions": "The segregation energy is that of the cell with S on the lowest site found at the interface, less that with it on the lowest found in one side's interior, both in place of As. It is negative where the dopant prefers the interface, which reaches from about 3.5 Å under the boundary to 3.6 Å over it. The boundary is the height at which GaAs, below, meets Al₀.₅Ga₀.₅As. The energies in sites count from that lowest site at the interface. Every cell is neutral and has one dopant, so in an interior too the dopants form a sheet. Its carriers can pass to the other side, 1 to 2 nm away, so that reference isn't a bulk crystal's at a set Fermi level. The shift is the rise that the dopant gives to the bands of Al₀.₅Ga₀.₅As against those of GaAs, from the electrostatic potential at each side's deep atoms, followed along its slope to the boundary. Only one of the cell's two interfaces is doped. An offset is the edge of Al₀.₅Ga₀.₅As less that of GaAs. It wasn't tried in place of Ga or Al or as an interstitial, where it may lie lower.", "dopant_density_in_1e14_per_cm2": 1.56, "segregation_energy_eV": {"from the interior of GaAs": {"r2SCAN": -0.17, "HSE06": -0.16}, "from the interior of Al₀.₅Ga₀.₅As": {"r2SCAN": 0.01, "HSE06": 0.01}}, "band_offset_shift_eV": {"r2SCAN": null, "HSE06": null}, "lowest_site_at_the_interface": {"relaxed_in": "r2SCAN", "place": "the second atomic layer of Al₀.₅Ga₀.₅As", "sort": "in place of As", "height_over_the_boundary_A": 2.8, "neighbours": "2 Al at 2.39 Å and 2 Ga at 2.56 to 2.57 Å", "replaces_atom": 85}, "partition_energy_eV": {"inside Al₀.₅Ga₀.₅As less inside GaAs": {"r2SCAN": -0.18, "HSE06": -0.17}}, "band_offsets_eV": {"r2SCAN": {"clean": {"valence": -0.25, "conduction": 0.26}}, "HSE06": {"clean": {"valence": -0.25, "conduction": 0.24}}}, "at_a_lower_density_in_r2SCAN": {"dopant_density_in_1e14_per_cm2": 0.78, "segregation_energy_eV": {"from the interior of GaAs": -0.16, "from the interior of Al₀.₅Ga₀.₅As": 0.01}, "band_offset_shift_eV": null, "neighbours_at_the_interface": "2 Al at 2.40 Å and 2 Ga at 2.55 Å"}, "sites": [{"relaxed_in": "r2SCAN", "place": "the interior of GaAs", "sort": "in place of As", "height_over_the_boundary_A": -14.2, "neighbours": "4 Ga at 2.47 to 2.48 Å", "replaces_atom": 37, "counts_as_the_interface": false, "energy_eV": {"r2SCAN": 0.17, "HSE06": 0.16}}, {"relaxed_in": "r2SCAN", "place": "the seventh atomic layer of GaAs", "sort": "in place of As", "height_over_the_boundary_A": -8.5, "neighbours": "4 Ga at 2.47 to 2.48 Å", "replaces_atom": 53, "counts_as_the_interface": false, "energy_eV": {"r2SCAN": 0.17}}, {"relaxed_in": "r2SCAN", "place": "the third atomic layer of GaAs", "sort": "in place of As", "height_over_the_boundary_A": -2.8, "neighbours": "4 Ga at 2.48 Å", "replaces_atom": 69, "counts_as_the_interface": true, "energy_eV": {"r2SCAN": 0.18}, "band_offset_shift_eV": {"r2SCAN": null}}, {"relaxed_in": "r2SCAN", "place": "the first atomic layer of GaAs", "sort": "in place of As", "height_over_the_boundary_A": 0.0, "neighbours": "1 Al at 2.38 Å and 3 Ga at 2.50 to 2.52 Å", "replaces_atom": 77, "counts_as_the_interface": true, "energy_eV": {"r2SCAN": 0.08, "HSE06": 0.08}, "band_offset_shift_eV": {"r2SCAN": null, "HSE06": null}}, {"relaxed_in": "r2SCAN", "place": "the second atomic layer of Al₀.₅Ga₀.₅As", "sort": "in place of As", "height_over_the_boundary_A": 2.8, "neighbours": "2 Al at 2.39 Å and 2 Ga at 2.56 to 2.57 Å", "replaces_atom": 85, "counts_as_the_interface": true, "energy_eV": {"r2SCAN": 0.0, "HSE06": 0.0}, "band_offset_shift_eV": {"r2SCAN": null, "HSE06": null}}, {"relaxed_in": "r2SCAN", "place": "the interior of Al₀.₅Ga₀.₅As", "sort": "in place of As", "height_over_the_boundary_A": 14.2, "neighbours": "2 Al at 2.39 Å and 2 Ga at 2.56 Å", "replaces_atom": 117, "counts_as_the_interface": false, "energy_eV": {"r2SCAN": -0.01, "HSE06": -0.01}}], "change_in_an_electrons_potential_energy": {"about": "In r²SCAN, with the dopant on that lowest site: the median over the other atoms in slices of 4 Å, against the deep atoms of GaAs.", "height_over_the_boundary_A": [-26, -22, -18, -14, -10, -6, -1, 2, 6, 10, 14, 18, 22, 26, 28], "eV": [0.04, 0.03, 0.02, 0.0, -0.03, -0.09, -0.2, -0.33, -0.25, -0.09, -0.02, 0.01, 0.03, 0.04, 0.04]}, "why_null": ["For r²SCAN's shift, HSE06's shift, the lower density's shift and a shift in sites: the doped cell has a partly filled band or bent bands, so that the shift depends on where it's read."], "structures": {"about": "Cartesian positions in Å, both relaxed in r²SCAN. The doped one has the lowest site at the interface, and began from PET-MAD's relaxed structure. Atoms count from 1.", "cell": [[8.0147, 0.0, 0.0], [0.0, 8.0147, 0.0], [0.0, 0.0, 56.7324]], "boundary_z": 27.62, "clean": ["Ga 0.001 0.000 0.704", "Ga 4.008 4.008 0.704", "Ga 4.007 0.001 0.701", "Ga 0.001 4.008 0.701", "As 2.005 0.001 2.119", "As 6.013 4.009 2.119", "As 6.011 -0.002 2.119", "As 2.004 4.005 2.119", "Ga 2.004 2.003 3.536", "Ga 6.013 6.011 3.536", "Ga 2.005 6.011 3.534", "Ga 6.011 2.003 3.533", "As 4.008 2.004 4.951", "As 0.002 6.010 4.951", "As 4.009 6.010 4.951", "As 0.000 2.002 4.951", "Ga 0.001 -0.001 6.368", "Ga 4.008 4.007 6.368", "Ga 4.008 0.000 6.367", "Ga 0.001 4.006 6.367", "As 2.005 0.000 7.784", "As 6.012 4.008 7.785", "As 6.012 0.000 7.784", "As 2.005 4.006 7.784", "Ga 2.004 2.003 9.201", "Ga 6.012 6.011 9.202", "Ga 2.005 6.011 9.200", "Ga 6.010 2.004 9.200", "As 4.008 2.005 10.618", "As 0.001 6.011 10.617", "As 4.008 6.012 10.618", "As -0.001 2.004 10.617", "Ga -0.001 0.000 12.034", "Ga 4.007 4.008 12.035", "Ga 4.006 0.001 12.034", "Ga 0.000 4.008 12.034", "As 2.003 0.002 13.451", "As 6.010 4.010 13.451", "As 6.010 0.003 13.450", "As 2.003 4.009 13.451", "Ga 2.001 2.006 14.867", "Ga 6.009 6.014 14.867", "Ga 2.002 6.013 14.868", "Ga 6.008 2.006 14.867", "As 4.005 2.007 16.284", "As -0.002 6.013 16.284", "As 4.006 6.014 16.284", "As -0.003 2.006 16.284", "Ga -0.002 0.002 17.700", "Ga 4.005 4.010 17.701", "Ga 4.004 0.003 17.701", "Ga -0.003 4.010 17.700", "As 2.000 0.003 19.118", "As 6.008 4.011 19.118", "As 6.008 0.004 19.117", "As 2.000 4.010 19.117", "Ga 2.001 2.007 20.535", "Ga 6.008 6.015 20.534", "Ga 2.001 6.014 20.534", "Ga 6.008 2.007 20.534", "As 4.004 2.006 21.951", "As -0.003 6.013 21.950", "As 4.004 6.014 21.951", "As -0.003 2.007 21.951", "Ga -0.002 0.002 23.366", "Ga 4.005 4.010 23.366", "Ga 4.005 0.002 23.368", "Ga -0.003 4.010 23.368", "As 2.000 0.000 24.783", "As 6.007 4.008 24.783", "As 6.011 0.001 24.783", "As 2.003 4.008 24.783", "Ga 2.004 2.004 26.198", "Ga 6.011 6.012 26.198", "Ga 2.004 6.011 26.201", "Ga 6.012 2.004 26.201", "As 4.006 2.003 27.619", "As -0.002 6.011 27.619", "As 4.009 6.009 27.619", "As 0.003 2.003 27.619", "Al 0.002 -0.001 29.036", "Al 4.009 4.006 29.037", "Ga 4.009 -0.001 29.037", "Ga 0.001 4.007 29.036", "As 2.002 -0.002 30.456", "As 6.010 4.006 30.456", "As 6.015 -0.003 30.457", "As 2.007 4.004 30.457", "Al 2.006 2.000 31.876", "Al 6.012 6.009 31.876", "Ga 2.005 6.008 31.878", "Ga 6.013 2.002 31.878", "As 4.007 2.003 33.297", "As -0.002 6.010 33.297", "As 4.012 6.006 33.297", "As 0.006 1.998 33.297", "Al 0.002 -0.003 34.717", "Al 4.009 4.004 34.717", "Ga 4.010 -0.003 34.718", "Ga 0.001 4.005 34.717", "As 2.003 -0.001 36.137", "As 6.010 4.007 36.137", "As 6.016 -0.005 36.137", "As 2.008 4.002 36.137", "Al 2.005 2.001 37.557", "Al 6.012 6.008 37.557", "Ga 2.005 6.008 37.557", "Ga 6.012 2.001 37.558", "As 4.006 2.004 38.977", "As -0.002 6.011 38.977", "As 4.011 6.006 38.978", "As 0.004 1.999 38.977", "Al 0.000 -0.002 40.397", "Al 4.007 4.005 40.398", "Ga 4.007 -0.002 40.398", "Ga 0.000 4.005 40.397", "As 2.001 0.001 41.818", "As 6.008 4.009 41.818", "As 6.013 -0.004 41.818", "As 2.006 4.003 41.817", "Al 2.002 2.002 43.238", "Al 6.010 6.010 43.238", "Ga 2.002 6.010 43.238", "Ga 6.010 2.003 43.238", "As 4.003 2.006 44.658", "As -0.004 6.013 44.658", "As 4.008 6.008 44.658", "As 0.001 2.001 44.658", "Al -0.003 0.000 46.078", "Al 4.004 4.007 46.078", "Ga 4.004 0.000 46.078", "Ga -0.003 4.007 46.078", "As 1.998 0.004 47.498", "As 6.005 4.011 47.498", "As 6.011 -0.001 47.498", "As 2.003 4.006 47.498", "Al 2.001 2.005 48.918", "Al 6.008 6.012 48.918", "Ga 2.001 6.012 48.918", "Ga 6.008 2.005 48.918", "As 4.002 2.008 50.338", "As -0.005 6.015 50.338", "As 4.007 6.010 50.338", "As 0.000 2.002 50.338", "Al -0.002 0.001 51.759", "Al 4.005 4.009 51.759", "Ga 4.006 0.002 51.757", "Ga -0.002 4.008 51.757", "As 2.001 0.003 53.178", "As 6.008 4.012 53.178", "As 6.010 0.000 53.179", "As 2.003 4.006 53.179", "Al 2.003 2.005 54.598", "Al 6.010 6.013 54.598", "Ga 2.003 6.012 54.599", "Ga 6.010 2.006 54.599", "As 4.005 2.007 56.016", "As -0.002 6.013 56.016", "As 4.008 6.010 56.016", "As 0.000 2.003 56.016"], "doped": ["Ga 0.002 -0.006 0.701", "Ga 4.010 4.001 0.701", "Ga 4.010 -0.006 0.699", "Ga 0.002 4.001 0.699", "As 2.008 -0.002 2.117", "As 6.015 4.006 2.117", "As 6.014 -0.005 2.117", "As 2.007 4.003 2.117", "Ga 2.010 2.001 3.534", "Ga 6.018 6.009 3.534", "Ga 2.010 6.009 3.532", "Ga 6.018 2.001 3.532", "As 4.015 2.004 4.950", "As 0.008 6.012 4.951", "As 4.015 6.011 4.950", "As 0.007 2.004 4.950", "Ga 0.011 0.001 6.366", "Ga 4.018 4.009 6.367", "Ga 4.018 0.001 6.366", "Ga 0.011 4.009 6.366", "As 2.016 0.005 7.784", "As 6.023 4.012 7.784", "As 6.023 0.004 7.784", "As 2.016 4.012 7.784", "Ga 2.019 2.009 9.200", "Ga 6.026 6.016 9.200", "Ga 2.019 6.016 9.200", "Ga 6.026 2.009 9.200", "As 4.023 2.012 10.618", "As 0.016 6.019 10.617", "As 4.023 6.019 10.618", "As 0.016 2.012 10.618", "Ga 0.019 0.009 12.034", "Ga 4.026 4.017 12.034", "Ga 4.027 0.009 12.034", "Ga 0.020 4.017 12.033", "As 2.024 0.011 13.452", "As 6.032 4.020 13.450", "As 6.031 0.012 13.452", "As 2.024 4.019 13.451", "Ga 2.027 2.016 14.867", "Ga 6.035 6.023 14.868", "Ga 2.027 6.023 14.868", "Ga 6.035 2.018 14.866", "As 4.033 2.020 16.283", "As 0.024 6.026 16.287", "As 4.032 6.026 16.285", "As 0.024 2.019 16.285", "Ga 0.027 0.017 17.702", "Ga 4.034 4.022 17.701", "Ga 4.036 0.018 17.697", "Ga 0.027 4.022 17.703", "As 2.035 0.022 19.114", "As 6.038 4.024 19.120", "As 6.038 0.019 19.119", "As 2.032 4.025 19.122", "Ga 2.036 2.022 20.538", "Ga 6.040 6.030 20.534", "Ga 2.037 6.035 20.529", "Ga 6.040 2.022 20.537", "As 4.039 2.027 21.963", "As 0.034 6.035 21.944", "As 4.038 6.031 21.954", "As 0.031 2.024 21.954", "Ga 0.026 0.018 23.365", "Ga 4.047 4.033 23.378", "Ga 4.040 0.018 23.372", "Ga 0.030 4.035 23.358", "As 2.030 0.015 24.784", "As 6.055 4.045 24.794", "As 6.044 0.020 24.795", "As 2.032 4.028 24.785", "Ga 2.028 2.020 26.191", "Ga 6.050 6.049 26.226", "Ga 2.026 6.029 26.200", "Ga 6.053 2.028 26.197", "As 4.035 2.039 27.604", "As 0.044 6.049 27.659", "As 4.024 6.025 27.630", "As 0.039 2.008 27.637", "Al 0.036 0.034 29.077", "Al 4.029 4.019 29.043", "Ga 4.079 0.039 28.994", "Ga 0.010 4.017 29.034", "S 1.983 0.030 30.457", "As 6.022 3.998 30.459", "As 6.042 -0.005 30.471", "As 2.013 3.983 30.445", "Al 1.972 1.975 31.843", "Al 6.005 5.993 31.876", "Ga 1.969 5.942 31.929", "Ga 6.005 1.996 31.888", "As 3.971 1.965 33.261", "As -0.033 5.985 33.316", "As 4.003 5.998 33.289", "As 0.001 1.969 33.283", "Al -0.014 -0.021 34.725", "Al 3.967 3.974 34.691", "Ga 3.993 -0.019 34.725", "Ga -0.028 3.969 34.731", "As 1.986 -0.022 36.138", "As 5.960 3.967 36.128", "As 5.997 -0.026 36.137", "As 1.987 3.977 36.129", "Al 1.985 1.980 37.560", "Al 5.982 5.975 37.546", "Ga 1.985 5.981 37.558", "Ga 5.980 1.977 37.572", "As 3.977 1.973 38.987", "As -0.029 5.984 38.965", "As 3.990 5.982 38.976", "As -0.018 1.974 38.974", "Al -0.023 -0.029 40.392", "Al 3.987 3.981 40.398", "Ga 3.979 -0.031 40.406", "Ga -0.019 3.982 40.395", "As 1.972 -0.027 41.820", "As 5.990 3.986 41.815", "As 5.993 -0.028 41.815", "As 1.986 3.981 41.816", "Al 1.984 1.979 43.236", "Al 5.994 5.987 43.237", "Ga 1.983 5.985 43.242", "Ga 5.994 1.979 43.236", "As 3.987 1.984 44.654", "As -0.022 5.990 44.660", "As 3.993 5.986 44.656", "As -0.015 1.980 44.657", "Al -0.014 -0.021 46.077", "Al 3.993 3.986 46.076", "Ga 3.993 -0.021 46.076", "Ga -0.016 3.985 46.079", "As 1.988 -0.015 47.496", "As 5.993 3.991 47.498", "As 6.000 -0.021 47.497", "As 1.993 3.986 47.496", "Al 1.994 1.986 48.916", "Al 6.000 5.994 48.916", "Ga 1.994 5.994 48.916", "Ga 6.000 1.986 48.917", "As 3.995 1.992 50.337", "As -0.012 6.000 50.336", "As 4.000 5.994 50.337", "As -0.007 1.986 50.336", "Al -0.006 -0.014 51.757", "Al 4.001 3.994 51.757", "Ga 4.001 -0.014 51.755", "Ga -0.006 3.994 51.754", "As 1.997 -0.008 53.177", "As 6.005 3.999 53.177", "As 6.007 -0.013 53.177", "As 1.999 3.994 53.177", "Al 2.002 1.994 54.596", "Al 6.009 6.001 54.596", "Ga 2.002 6.001 54.596", "Ga 6.009 1.994 54.596", "As 4.006 1.998 56.014", "As -0.002 6.006 56.014", "As 4.007 6.002 56.014", "As 0.000 1.995 56.014"]}, "run_times": ["r²SCAN relaxation in our DFT code, 19 runs (160 atoms): 239 to 1,236 s each on 16 vCPUs (AMD EPYC).", "search of the dopant's sites with the learned potential PET-MAD (160 atoms): 206 s on 16 vCPUs (AMD EPYC).", "r²SCAN single point in our DFT code, 13 runs (160 atoms): 234 to 437 s each on 32 vCPUs (AMD EPYC).", "HSE06 single point in our DFT code, 10 runs (160 atoms): 150 to 227 s each on 32 vCPUs (AMD EPYC).", "r²SCAN single point in our DFT code, 10 runs (160 atoms): 96 to 138 s each on 16 vCPUs (AMD EPYC).", "r²SCAN relaxation in our DFT code, 4 runs (320 atoms): 195 to 344 s each on 32 vCPUs (AMD EPYC).", "r²SCAN single point in our DFT code, 4 runs (320 atoms): 318 to 963 s each on 60 vCPUs (AMD EPYC).", "r²SCAN band edges of a bulk crystal in our DFT code, 4 runs (2 to 8 atoms): 2 to 16 s each on 16 vCPUs (AMD EPYC).", "HSE06 band edges of a bulk crystal in our DFT code, 2 runs (2 to 8 atoms): 8 to 33 s each on 16 vCPUs (AMD EPYC)."]}